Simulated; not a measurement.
{"formula": "Y3ZrPt12", "space_group": "P4/mmm", "property": "plasma frequency and Fermi velocity", "method": {"name": "r²SCAN", "program": "The DFT code and BoltzTraP2 26.3.1", "known_error": "In our tests on 28 metals, its plasma frequencies missed the measured ones by 13% in the median and were mostly too high, most of all in the magnets Fe and FeSn, at 1.7 and 2.6 times the measured."}, "notes": ["BoltzTraP2 interpolated the bands from 9537 irreducible k-points. The sums over the Fermi surface are at 300 K, without spin–orbit coupling. The plasma frequency is Drude's, unscreened. All electrons are taken to have one mean free path λ, which isn't calculated. Correlations that make electrons heavier are left out."], "values": {"plasma_frequency_eV": 3.99, "rms_fermi_velocity_1e5_m_per_s": 4.18, "resistivity_times_mean_free_path_1e-16_ohm_m2": 15.1, "lowest_plasma_frequency_eV": 3.66, "highest_plasma_frequency_eV": 4.15, "resistivity_times_mean_free_path_along_best_axis_1e-16_ohm_m2": 13.7, "resistivity_times_mean_free_path_along_worst_axis_1e-16_ohm_m2": 18.7}, "structure": {"cell": {"a": 4.076, "c": 16.314}, "sites": [["Y", "1a", 0, 0, 0], ["Y", "2g", 0, 0, 0.2513], ["Zr", "1b", 0, 0, 0.5], ["Pt", "1c", 0.5, 0.5, 0], ["Pt", "1d", 0.5, 0.5, 0.5], ["Pt", "2h", 0.5, 0.5, 0.2536], ["Pt", "4i", 0, 0.5, 0.1264], ["Pt", "4i", 0, 0.5, 0.3807]], "relaxed_in": "r²SCAN", "starting_structure": "a calculated one from the Alexandria database"}, "ground_state": {"method": "r²SCAN", "program": "dft", "energy_above_hull_meV_per_atom": 1, "magnetic_order": "none"}, "notes_on_the_results": {"notes": ["The plasma frequency is 4.15 eV in the ab plane and 3.66 along c, with a root mean square of 3.99. On their own k-mesh, these sums have 0.59 states per eV and atom at the Fermi level.", "The resistivity times λ is 13.7 × 10⁻¹⁶ Ω m² in the ab plane and 18.7 along c, with a harmonic mean of 15.1."]}, "run_times": {"this_property": ["r²SCAN single point with band energies, 33 runs (16 atoms, 196 k-points): from 11 s (bands at 40 k-points) to 58 s (bands at 636 k-points) on 16 vCPUs (AMD EPYC), summing to 21 min.", "BoltzTraP2, band interpolation and Boltzmann transport, 5 runs (16 atoms): from 7 s (12 bands, 207 irreducible k-points) to 22 s (12 bands, 1,309 irreducible k-points) on 4 vCPUs (AMD EPYC), summing to 57 s.", "BoltzTraP2, band interpolation and Boltzmann transport, 2 runs (16 atoms, 12 bands): 1.7 min (3,570 irreducible k-points) and 7.2 min (9,537 irreducible k-points) on 32 vCPUs.", "Together these used 11 vCPU-hours."]}}